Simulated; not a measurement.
{"formula": "TiSn2O4", "space_group": "P4_2/mbc", "property": "point defect", "of": {"defect": "O vacancy", "site": ["O", "8g", 0.3366, 0.8366, 0.25]}, "method": {"name": "HSE06 supercell at one k-point, with the atoms held where r²SCAN left them after a search in PBEsol, and corrected for its size", "program": "VASP 6.6.1, with our DFT code for the band gap and the permittivities, and pydefect 0.10.1 for the correction", "known_error": "Seven anion vacancies' levels were 0.5 eV from measured ones on average."}, "notes": ["VASP then ran HSE06 on three of the defect's structures and on the perfect cell, with the atoms held. Those are the states that were stable in r²SCAN or might become so, and the hybrid hasn't tested any other charge. The valence-band top is the perfect cell's highest level, moved by r²SCAN's step from its k-point to the true top, and the gap of 2.0 eV is HSE06's by our DFT code. These values leave out spin–orbit coupling, which hardly changes the ground state's gap.", "The remaining notes are on the crystal's structure and ground state.", "The gap in r²SCAN is typically 20 to 30% too narrow, by our tests."], "caution": "Some of these results are doubtful; see the notes after them.", "structure": {"cell": {"a": 8.535, "c": 5.922}, "sites": [["Ti", "4d", 0, 0.5, 0.25], ["Sn", "8h", 0.148, 0.1633, 0], ["O", "8g", 0.3366, 0.8366, 0.25], ["O", "8h", 0.0979, 0.6191, 0]], "relaxed_in": "r²SCAN", "starting_structure": "a calculated one from the Materials Project"}, "values": {"host_band_gap_eV": 1.96, "stable_charges": [2, 1, 0], "further_charges_may_be_stable": true, "transition_levels": [{"charges": "+2/+1", "above_valence_band_eV": 0.8, "below_conduction_band_eV": 1.15}, {"charges": "+1/0", "above_valence_band_eV": 1.3, "below_conduction_band_eV": 0.66}]}, "ground_state": {"method": "r²SCAN", "program": "our DFT code", "energy_above_hull_meV_per_atom": 23, "magnetic_order": "none"}, "notes_on_the_results": {"notes": ["Charges from +2 to 0 were calculated, in a supercell of 56 atoms whose images lie 10.4 Å apart. There, at one mean-value k-point, away from Γ, VASP relaxed seven defect structures with PBEsol, and then, with r²SCAN, the best at each charge that the defect held. A relaxation stops, often at its first step in the second functional, once it is predicted to gain under 4 meV more in the first or 8 meV in the second, and that gain is counted. One that runs out of steps may have up to 50 meV left. The size correction (after Kumagai and Oba) uses a static permittivity of 22 to over 200 by axis. Of two sites it is on the one that is lowest at a charge of +2, by 0.07 eV in PBEsol. Its other charges were started only there, and on another site its levels may differ.", "As the Fermi level rises through the gap, the defect's charge goes from +2 to +1, then 0. (+2/+1) lies 0.80 eV above the valence-band top and 1.15 eV below the conduction-band bottom. (+1/0) lies 1.30 eV above the valence-band top and 0.66 eV below the conduction-band bottom. No negative state was found to be stable in the gap.", "Counting from the valence-band top, the study from r²SCAN's energies, in the same gap, has (+2/+1) at 0.74 eV; (+1/0) not settled.", "At a charge of +2, its nearest Ti (at first 1.97 Å away) moves about 0.4 Å outwards, and its 2 nearest Sn (at first 2.10 Å away) move about 0.15 Å inwards. At a charge of +1, with one unpaired electron and 59% of the atoms' spin on two Sn, its nearest Ti (at first 1.97 Å away) moves about 0.35 Å outwards, and its 2 nearest Sn (at first 2.10 Å away) move about 0.25 Å inwards. At a charge of 0, its nearest Ti (at first 1.97 Å away) moves about 0.25 Å outwards, and its 2 nearest Sn (at first 2.10 Å away) move about 0.3 Å inwards.", "No run was made at a negative charge, since the search stops where PBEsol shows no level of the defect's own for more electrons, so such a state isn't ruled out."]}, "run_times": {"this_property": ["Our DFT code, r²SCAN single point (28 atoms, 24 k-points): 16 s on 4 vCPUs (Intel Xeon 6975P-C).", "Our DFT code, HSE06 single point with band energies (28 atoms, 54 k-points, bands at 1 k-point): 4.2 min on 16 vCPUs (AMD EPYC).", "Our DFT code, r²SCAN single point with band energies (28 atoms, 54 k-points, bands at 4 k-points): 20 s on 4 vCPUs (AMD EPYC).", "Our DFT code, r²SCAN DFPT Γ-point phonons, permittivity and Born charges with their ground state (28 atoms, 54 k-points, further k-points of its own for the field's response): 3.7 min on 16 vCPUs (AMD EPYC).", "Our DFT code, r²SCAN DFPT Γ-point phonons with their ground state (28 atoms, 192 k-points): 12 min on 16 vCPUs (Intel Xeon).", "pydefect, finite-size charge corrections, 8 runs: 1 to 3 s each on 4 vCPUs (AMD EPYC), summing to 19 s.", "Its runs, timed or not, include those on the perfect crystal, and the semilocal search for the defect's structures."]}}